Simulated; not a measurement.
{"formula": "MgS", "space_group": "F-43m", "property": "point defect", "of": {"defect": "S vacancy"}, "method": {"name": "DD-RSH-CAM supercell at one k-point, with the atoms held where r²SCAN left them after a search in PBEsol, and corrected for its size", "program": "VASP 6.6.1, with our DFT code for the band gap and the permittivities, and pydefect 0.10.1 for the correction", "known_error": "Seven anion vacancies' levels were 0.2 eV from measured ones on average."}, "notes": ["The remaining notes are on the crystal's structure and ground state.", "The gap in r²SCAN is typically 20 to 30% too narrow, by our tests."], "caution": "Some of these results are doubtful; see the notes after them.", "values": {"host_band_gap_eV": 5.6, "stable_charges": [2, 1, 0, -1], "transition_levels": [{"charges": "+2/+1", "above_valence_band_eV": 3.09, "below_conduction_band_eV": 2.51}, {"charges": "+1/0", "above_valence_band_eV": 3.24, "below_conduction_band_eV": 2.36}, {"charges": "0/-1", "above_valence_band_eV": 5.37, "below_conduction_band_eV": 0.24}]}, "structure": {"cell": {"a": 5.663}, "sites": [["Mg", "4a", 0, 0, 0], ["S", "4c", 0.25, 0.25, 0.25]], "relaxed_in": "r²SCAN", "starting_structure": "a calculated one from the Open Quantum Materials Database"}, "ground_state": {"method": "r²SCAN", "program": "our DFT code", "energy_above_hull_meV_per_atom": 31, "magnetic_order": "none"}, "notes_on_the_results": {"notes": ["Charges from +2 to −2 were calculated, in a supercell of 54 atoms whose images lie 12.0 Å apart. There, at one mean-value k-point, away from Γ, VASP relaxed 13 defect structures with PBEsol, and then, with r²SCAN, the best at each charge that the defect held. A relaxation stops, often at its first step in the second functional, once it is predicted to gain under 4 meV more in the first or 8 meV in the second, and that gain is counted. One that runs out of steps may have up to 50 meV left. The size correction (after Kumagai and Oba) uses a static permittivity of 6.2.", "VASP then ran DD-RSH-CAM on five of the defect's structures and on the perfect cell, with the atoms held. Those are the states that were stable in r²SCAN or might become so, and the hybrid hasn't tested any other charge. The valence-band top is the perfect cell's highest level, moved by r²SCAN's step from its k-point to the true top, and the gap of 5.6 eV is DD-RSH-CAM's by our DFT code. DD-RSH-CAM's share of exact exchange falls from 100% at short range to 27% at long range, which is the inverse of the crystal's electronic permittivity, and is half way between at 0.4 Å.", "As the Fermi level rises through the gap, the defect's charge goes from +2 to +1, then 0, then −1. (+2/+1) lies 3.09 eV above the valence-band top and 2.51 eV below the conduction-band bottom. (+1/0) lies 3.24 eV above the valence-band top and 2.36 eV below the conduction-band bottom. (0/−1) lies 5.37 eV above the valence-band top and 0.24 eV below the conduction-band bottom.", "Counting from the valence-band top, the study from r²SCAN's energies, in HSE06's gap of 4.5 eV, has (+2/+1) at 2.24 eV; (+1/0) at 2.47 eV. That puts (+2/+1) 2.29 eV and (+1/0) 2.05 eV below HSE06's conduction-band bottom.", "At a charge of +2, its 4 nearest Mg (at first 2.45 Å away) move about 0.6 Å outwards. At a charge of +1, with one unpaired electron, its 4 nearest Mg (at first 2.45 Å away) move about 0.15 Å outwards. At a charge of 0, its 4 nearest Mg (at first 2.45 Å away) move about 0.2 Å inwards. At a charge of −1, with one unpaired electron and 53% of the atoms' spin on four Mg, its 4 nearest Mg (at first 2.45 Å away) move about 0.3 Å inwards.", "The charge +1 is stable by only 0.08 eV, which is within this method's error, so it may not be stable at all.", "The remaining notes are on the crystal's structure and ground state.", "The crystal lies 31 meV per atom above another structure of this formula, a measured one (COD 9008672) in space group Fm-3m."]}, "run_times": {"this_property": ["Our DFT code, r²SCAN DFPT permittivity and Born charges with their ground state (2 atoms, 6×6×6 k-mesh, further k-points of its own for the field's response): 6 s on 4 vCPUs (Intel Xeon Platinum 8488C).", "Our DFT code, RPA@r²SCAN dielectric matrix at one q-point with its ground state (2 atoms, 2×2×2 k-mesh, 407 empty bands, 150 eV screening cutoff): 2 s on 4 vCPUs (AMD EPYC).", "Our DFT code, DD-RSH-CAM single point (2 atoms, 5×5×5 k-mesh): 3 s on 16 vCPUs (AMD EPYC).", "Our DFT code, DD-RSH-CAM's screened stand-in single point with band energies (2 atoms, 5×5×5 k-mesh, bands at 2 k-points): 5 s on 16 vCPUs (AMD EPYC).", "Our DFT code, r²SCAN single point (2 atoms, 6×6×6 k-mesh): 3 s on 4 vCPUs (Intel Xeon Platinum 8488C).", "Our DFT code, HSE06 single point with band energies (2 atoms, 5×5×5 k-mesh, bands at 2 k-points): 6 s on 16 vCPUs (AMD EPYC).", "Our DFT code, r²SCAN single point with band energies (2 atoms, 7×7×7 k-mesh, bands at 4 k-points): 3 s on 4 vCPUs (AMD EPYC 9R45).", "Our DFT code, r²SCAN DFPT Γ-point phonons, permittivity and Born charges with their ground state (2 atoms, 6×6×6 k-mesh, further k-points of its own for the field's response): 6 s on 4 vCPUs (Intel Xeon 6975P-C).", "pydefect, finite-size charge corrections, 18 runs: 2 to 3 s each on 4 vCPUs, summing to 40 s.", "Its runs, timed or not, include those on the perfect crystal, and the semilocal search for the defect's structures."]}}